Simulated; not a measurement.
{"formula": "CrFeP", "space_group": "Pnma", "property": "thermal expansion", "method": {"name": "the quasi-harmonic approximation to first order (Grüneisen's relation), by finite displacements in r²SCAN", "program": "The DFT code for the forces and stresses, with our own scripts for the phonons and their sums", "known_error": "In our test of r²SCAN on 31 insulators without moments, mostly simple and all bonded in three dimensions, the mean coefficient near 300 K was typically 9% from the measured one, and nine in ten were within 20%, while the seven whose axes were compared, all uniaxial, were typically 1 × 10⁻⁶/K off along an axis and 4 at worst, which a crystal that expands more may exceed."}, "notes": ["The phonons are frozen waves at 2 special wavevectors, in supercells of up to 24 atoms, with the crystal pulled and pushed by up to 0.8%.", "The modes and the stiffness are kept as at 0 K, so above 300 K a real crystal's coefficient usually rises further than these do.", "The full quasi-harmonic approximation, which lets the crystal soften as it swells and here, as a simplification, takes each frequency as a straight line in the strain, tends to overshoot in insulators.", "In our test, a finer set of wavevectors typically moved the Grüneisen parameter of a group of modes by under 0.1, but by up to 0.4, and its mean frequency by up to 6%.", "The listed modes are at the volume of 0 K, and their Grüneisen parameters are for pressure from all sides. A single mode's is less sure than a group's, above all at a low frequency.", "Left out are defects, melting and other changes of phase, and any anharmonicity beyond the modes' shift with strain.", "The spins are held in their order of 0 K at every temperature, so the change of volume as that order is lost, as in Invar, is left out too, as is their heat capacity.", "Heat's excitation of an ion's low-lying d or f levels isn't calculated, so where such levels are unequally filled the axes can be far off.", "A mean coefficient is over the directions, and at one temperature unless a range is named. The bulk moduli are Reuss's bound. Those at 0 and 300 K are the static lattice's at those temperatures' volumes, so they have only the softening that comes from swelling. The modes are grouped by frequency, and their Grüneisen parameters are weighted by heat capacity. Those, the thermal pressures and any compliances are at the volume of 0 K with zero-point motion, and the mean coefficient is the thermal pressure over three times the modulus there.", "Wavevectors q are in the reciprocal axes of the conventional cell.", "The remaining notes are on the crystal's structure and ground state.", "r²SCAN's large moments can open a gap in a chalcogenide or pnictide of Fe, Co or Ni that is really a metal, as FeSe is, though a real gap may also be over twice as wide.", "r²SCAN can choose the wrong magnetic order, or give one to a crystal that really has none."], "structure": {"cell": {"a": 5.854, "b": 3.576, "c": 6.566}, "sites": [["Cr", "4c", 0.0212, 0.25, 0.175], ["Fe", "4c", 0.1444, 0.25, 0.563], ["P", "4c", 0.2752, 0.25, 0.876]], "relaxed_in": "r²SCAN", "starting_structure": "a measured one from the Crystallography Open Database"}, "values": {"mean_linear_expansion_at_300_K_1e-6_per_K": 9.0, "expansion_by_axis_at_300_K_1e-6_per_K": {"a": 10.1, "b": 7.9, "c": 9.0}, "thermal_pressure_by_axis_at_300_K_MPa_per_K": {"a": 4.6, "b": 4.6, "c": 5.2}, "compliances_at_0_K_per_TPa": {"S11": 3.46, "S22": 3.1, "S33": 2.73, "S12": -0.71, "S13": -0.51, "S23": -0.6}, "mean_linear_expansion_by_temperature_1e-6_per_K": {"100 K": 3.5, "200 K": 7.5, "300 K": 9.0, "400 K": 9.7, "500 K": 10.0, "700 K": 10.4, "1000 K": 10.5, "1300 K": 10.6}, "mean_linear_expansion_from_300_to_1000_K_1e-6_per_K": 10.2, "fully_quasi_harmonic_expansion_at_300_K_1e-6_per_K": 9.4, "mean_gruneisen_parameter_at_300_K": 1.58, "mean_frequency_by_third_of_the_modes_cm-1": {"lowest": 189, "middle": 269, "highest": 416}, "gruneisen_parameter_by_third_of_the_modes": {"lowest": 1.6, "middle": 1.5, "highest": 1.6}, "part_of_mean_expansion_by_third_of_the_modes_1e-6_per_K": {"lowest": 3.4, "middle": 3.0, "highest": 2.6}, "thermal_pressure_at_300_K_MPa_per_K": 4.8, "zero_point_swelling_percent_of_volume": 0.67, "volume_at_300_K_Å3_per_atom": 11.58, "density_at_300_K_g_per_cm3": 6.63, "static_bulk_modulus_GPa": 182, "bulk_modulus_at_0_K_GPa": 177, "bulk_modulus_at_300_K_GPa": 173, "heat_capacity_at_constant_pressure_at_300_K_J_per_K_mol_atoms": 21.3, "specific_heat_at_300_K_J_per_g_K": 0.46, "calculated_wavevectors": [{"at": "q = (1/2, 0, 0)", "percent_of_zone": 50.0, "modes_as_cm-1_and_gruneisen_parameter": [[121, 1.9], [121, 1.9], [126, 1.3], [126, 1.3], [180, 1.86], [180, 1.86], [203, 2.03], [203, 2.03], [205, 1.8], [205, 1.8], [213, 1.37], [213, 1.37], [226, 1.44], [226, 1.44], [240, 1.5], [240, 1.5], [268, 1.37], [268, 1.37], [278, 1.6], [278, 1.6], [282, 1.77], [282, 1.77], [320, 1.53], [320, 1.53], [371, 1.74], [371, 1.74], [395, 1.44], [395, 1.44], [412, 1.7], [412, 1.7], [415, 1.72], [415, 1.72], [447, 1.56], [447, 1.56], [475, 1.37], [475, 1.37]]}, {"at": "q = (1/2, 1/2, 0)", "percent_of_zone": 50.0, "modes_as_cm-1_and_gruneisen_parameter": [[186, 1.26], [186, 1.26], [186, 1.26], [186, 1.26], [204, 1.83], [204, 1.83], [204, 1.83], [204, 1.83], [218, 1.42], [218, 1.42], [218, 1.42], [218, 1.42], [232, 1.56], [232, 1.56], [232, 1.56], [232, 1.56], [264, 1.42], [264, 1.42], [264, 1.42], [264, 1.42], [312, 1.57], [312, 1.57], [312, 1.57], [312, 1.57], [368, 1.65], [368, 1.65], [368, 1.65], [368, 1.65], [415, 1.67], [415, 1.67], [415, 1.67], [415, 1.67], [453, 1.54], [453, 1.54], [453, 1.54], [453, 1.54]]}]}, "measured": ["Measured: volume 11.55 Å³/atom (diffraction)."], "ground_state": {"method": "r²SCAN", "program": "dft", "energy_above_hull_meV_per_atom": 0, "magnetic_order": "antiferromagnetic"}, "notes_on_the_results": {"notes": ["The wavevectors were chosen by the learned potential PET-OMat, which gives 8.7 × 10⁻⁶/K for the mean coefficient at 300 K, on a structure that the potential relaxed and DFT didn't. In our tests such a set typically missed a denser one's mean coefficient by 1%, and one time in ten by 4%, and an axis by three times as much.", "No mode at these wavevectors has a negative Grüneisen parameter.", "In DFT the crystal has no imaginary mode at the wavevectors that were calculated for these numbers, near the volume that zero-point motion gives it. It is stable throughout the zone in the learned potential PET-OMat, on a structure that the potential relaxed and DFT didn't.", "A separate calculation of its harmonic spectrum, by frozen waves, found no imaginary mode at its own wavevectors."]}, "run_times": {"this_property": ["The learned potential PET-OMat, relaxation, and quasi-harmonic phonons in supercells (12-atom unit cell): 2.0 min on 4 vCPUs (AMD EPYC).", "r²SCAN single point, 94 runs (spin-polarised): from 16 s (12 atoms, 400 k-points) to 8.9 min (24 atoms, 216 k-points) on 16 vCPUs, summing to 3.6 h.", "Together these used 57 vCPU-hours."]}}